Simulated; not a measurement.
{"series": "Responses to fields and strains: Fluorite oxides with 2 Y on cation sites and 2 Ta on cation sites, in a cell of 32 formula units, as a (001) film at +2% strain", "what_changes": "the host", "about": "These values are gathered from the members' own records, and the series may have further members that aren't given here. A pair of members is compared in the methods that have both. The methods disagree on it if two put it in opposite orders, each by more than any stated margin, and it's otherwise too close to tell if one is within that margin. Signs are counted likewise. A percentage is null where the mean size is within the margin. Agreement between methods doesn't show that they're right.", "quantities": [{"quantity": "the polar phase's static permittivity normal to the film", "methods_and_checks": ["DFT, for one domain at 0 K, from structures that the learned potential PET-MAD proposed. Each functional has its own relaxations. Against measurements, the static permittivity of stress-free cells in r²SCAN+rVV10 had errors of −31 to +145% (8 values) in HfO2 and its alloys and −11 to +27% (6 values) in ZrO2 and its alloys."], "members": [{"member": "Hf0.5Zr0.5O2", "r²SCAN+rVV10": 26.8, "r²SCAN": 28.7, "PBEsol": 27.6, "LDA": 25.2}, {"member": "HfO2", "r²SCAN+rVV10": 24.3, "r²SCAN": 25.9, "PBEsol": 25.3, "LDA": 23.1}, {"member": "ZrO2", "r²SCAN+rVV10": 29.7, "r²SCAN": 32.1, "PBEsol": 30.2, "LDA": 27.4}], "agreement": {"margin": 0.3, "all methods": {"on_each_member's_sign": {"agree": 3, "disagree": 0}, "on_each_pair's_order": {"agree": 3, "disagree": 0}}, "r²SCAN against r²SCAN+rVV10": {"on_each_member's_sign": {"agree": 3, "disagree": 0}, "on_each_pair's_order": {"agree": 3, "disagree": 0}, "mean_difference": 1.97, "mean_absolute_difference_as_percent_of_the_mean_size": 7.3, "mean_absolute_difference_in_changes_between_members_as_percent_of_their_mean_size": 14.8}, "PBEsol against r²SCAN+rVV10": {"on_each_member's_sign": {"agree": 3, "disagree": 0}, "on_each_pair's_order": {"agree": 3, "disagree": 0}, "mean_difference": 0.767, "mean_absolute_difference_as_percent_of_the_mean_size": 2.8, "mean_absolute_difference_in_changes_between_members_as_percent_of_their_mean_size": 9.3}, "LDA against r²SCAN+rVV10": {"on_each_member's_sign": {"agree": 3, "disagree": 0}, "on_each_pair's_order": {"agree": 3, "disagree": 0}, "mean_difference": -1.7, "mean_absolute_difference_as_percent_of_the_mean_size": 6.3, "mean_absolute_difference_in_changes_between_members_as_percent_of_their_mean_size": 20.4}}}, {"quantity": "the polar phase's e33, in C/m²", "methods_and_checks": ["DFT, for one domain at 0 K, from structures that the learned potential PET-MAD proposed. Each functional has its own relaxations. Signs are for an axis along the polarisation, as counted from the fluorite structure. This quantity wasn't checked against measurements in HfO2 or ZrO2."], "members": [{"member": "Hf0.5Zr0.5O2", "r²SCAN+rVV10": -2.26, "r²SCAN": -2.36, "PBEsol": -2.15, "LDA": -2.21}, {"member": "HfO2", "r²SCAN+rVV10": -2.13, "r²SCAN": -2.22, "PBEsol": -2.05, "LDA": -2.08}, {"member": "ZrO2", "r²SCAN+rVV10": -2.4, "r²SCAN": -2.54, "PBEsol": -2.25, "LDA": -2.36}], "agreement": {"margin": 0.015, "all methods": {"on_each_member's_sign": {"agree": 3, "disagree": 0}, "on_each_pair's_order": {"agree": 3, "disagree": 0}}, "r²SCAN against r²SCAN+rVV10": {"on_each_member's_sign": {"agree": 3, "disagree": 0}, "on_each_pair's_order": {"agree": 3, "disagree": 0}, "mean_difference": -0.11, "mean_absolute_difference_as_percent_of_the_mean_size": 4.9, "mean_absolute_difference_in_changes_between_members_as_percent_of_their_mean_size": 18.5}, "PBEsol against r²SCAN+rVV10": {"on_each_member's_sign": {"agree": 3, "disagree": 0}, "on_each_pair's_order": {"agree": 3, "disagree": 0}, "mean_difference": 0.113, "mean_absolute_difference_as_percent_of_the_mean_size": 5.0, "mean_absolute_difference_in_changes_between_members_as_percent_of_their_mean_size": 25.9}, "LDA against r²SCAN+rVV10": {"on_each_member's_sign": {"agree": 3, "disagree": 0}, "on_each_pair's_order": {"agree": 3, "disagree": 0}, "mean_difference": 0.0467, "mean_absolute_difference_as_percent_of_the_mean_size": 2.1, "mean_absolute_difference_in_changes_between_members_as_percent_of_their_mean_size": 3.7}}}, {"quantity": "the polar phase's d33 with its plane clamped, in pm/V", "methods_and_checks": ["DFT, for one domain at 0 K, from structures that the learned potential PET-MAD proposed. Each functional has its own relaxations. Signs are for an axis along the polarisation, as counted from the fluorite structure. This quantity wasn't checked against measurements in HfO2 or ZrO2."], "members": [{"member": "Hf0.5Zr0.5O2", "r²SCAN+rVV10": -6.63, "r²SCAN": -7.12, "PBEsol": -6.52, "LDA": -6.52}, {"member": "HfO2", "r²SCAN+rVV10": -5.97, "r²SCAN": -6.33, "PBEsol": -6.0, "LDA": -5.87}, {"member": "ZrO2", "note": "Its own record lists a doubt. The polar phase's softest strain has a modulus of 61 GPa in r²SCAN+rVV10, 41 GPa in r²SCAN, 58 GPa in PBEsol and 73 GPa in LDA, so the constants d that involve it are uncertain.", "r²SCAN+rVV10": -7.21, "r²SCAN": -8.21, "PBEsol": -6.96, "LDA": -7.17}], "agreement": {"margin": 0.05, "all methods": {"on_each_member's_sign": {"agree": 3, "disagree": 0}, "on_each_pair's_order": {"agree": 3, "disagree": 0}}, "r²SCAN against r²SCAN+rVV10": {"on_each_member's_sign": {"agree": 3, "disagree": 0}, "on_each_pair's_order": {"agree": 3, "disagree": 0}, "mean_difference": -0.617, "mean_absolute_difference_as_percent_of_the_mean_size": 9.3, "mean_absolute_difference_in_changes_between_members_as_percent_of_their_mean_size": 51.6}, "PBEsol against r²SCAN+rVV10": {"on_each_member's_sign": {"agree": 3, "disagree": 0}, "on_each_pair's_order": {"agree": 3, "disagree": 0}, "mean_difference": 0.11, "mean_absolute_difference_as_percent_of_the_mean_size": 2.0, "mean_absolute_difference_in_changes_between_members_as_percent_of_their_mean_size": 22.6}, "LDA against r²SCAN+rVV10": {"on_each_member's_sign": {"agree": 3, "disagree": 0}, "on_each_pair's_order": {"agree": 3, "disagree": 0}, "mean_difference": 0.0833, "mean_absolute_difference_as_percent_of_the_mean_size": 1.3, "mean_absolute_difference_in_changes_between_members_as_percent_of_their_mean_size": 5.6}}}, {"quantity": "the monoclinic phase's static permittivity normal to the film, with its long axis (when stress-free) in the film's plane and its twofold axis in the film's plane", "methods_and_checks": ["DFT, for one domain at 0 K, from structures that the learned potential PET-MAD proposed. Each functional has its own relaxations. Against measurements, the static permittivity of stress-free cells in r²SCAN+rVV10 had errors of −31 to +145% (8 values) in HfO2 and its alloys and −11 to +27% (6 values) in ZrO2 and its alloys."], "members": [{"member": "Hf0.5Zr0.5O2", "r²SCAN+rVV10": 21.6, "r²SCAN": 22.1, "PBEsol": 22.7, "LDA": 21.5}, {"member": "HfO2", "r²SCAN+rVV10": 20.5, "r²SCAN": 21.0, "PBEsol": 21.6, "LDA": 20.6}, {"member": "ZrO2", "r²SCAN+rVV10": 22.7, "r²SCAN": 23.3, "PBEsol": 23.8, "LDA": 22.3}], "agreement": {"margin": 0.2, "all methods": {"on_each_member's_sign": {"agree": 3, "disagree": 0}, "on_each_pair's_order": {"agree": 3, "disagree": 0}}, "r²SCAN against r²SCAN+rVV10": {"on_each_member's_sign": {"agree": 3, "disagree": 0}, "on_each_pair's_order": {"agree": 3, "disagree": 0}, "mean_difference": 0.533, "mean_absolute_difference_as_percent_of_the_mean_size": 2.5, "mean_absolute_difference_in_changes_between_members_as_percent_of_their_mean_size": 4.5}, "PBEsol against r²SCAN+rVV10": {"on_each_member's_sign": {"agree": 3, "disagree": 0}, "on_each_pair's_order": {"agree": 3, "disagree": 0}, "mean_difference": 1.1, "mean_absolute_difference_as_percent_of_the_mean_size": 5.1, "mean_absolute_difference_in_changes_between_members_as_percent_of_their_mean_size": 0.0}, "LDA against r²SCAN+rVV10": {"on_each_member's_sign": {"agree": 3, "disagree": 0}, "on_each_pair's_order": {"agree": 3, "disagree": 0}, "mean_difference": -0.133, "mean_absolute_difference_as_percent_of_the_mean_size": 0.9, "mean_absolute_difference_in_changes_between_members_as_percent_of_their_mean_size": 22.7}}}]}